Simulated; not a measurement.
{"formula": "NaScF4", "space_group": "P3_1", "property": "electric field gradients and quadrupole couplings", "method": {"name": "r²SCAN", "program": "dft", "known_error": "In our tests on 74 crystals, 83 quadrupole couplings of various elements lay typically 10% from the measured ones, and within 25% four times in five, though small ones can be far off."}, "notes": ["The gradients are for atoms at rest. Vzz is the tensor's principal value of largest size. A coupling is the size of eQVzz/h, for the isotope's tabulated quadrupole moment Q (Stone, IAEA, INDC(NDS)-0833, 2021). A site's number counts its element's sites in the structure's order.", "The remaining notes are on the crystal's structure and ground state.", "The gap of a halide in r²SCAN is typically 25 to 35% too narrow, by our tests."], "caution": "Some of these results are doubtful; see the notes after them.", "values": {"sites": {"Na1": {"Vzz_1e21_V_per_m2": 1.13, "asymmetry": 0.31, "Vzz_axis": "at 79° to its shortest bond (to F)", "isotope": "23Na", "quadrupole_coupling_size_MHz": 2.84, "highest_NQR_line_MHz": 1.44}, "Na2": {"Vzz_1e21_V_per_m2": 1.06, "asymmetry": 0.78, "Vzz_axis": "at right angles to c", "isotope": "23Na", "quadrupole_coupling_size_MHz": 2.66, "highest_NQR_line_MHz": 1.46}, "Sc1": {"Vzz_1e21_V_per_m2": 2.93, "asymmetry": 0.53, "isotope": "45Sc", "quadrupole_coupling_size_MHz": 15.6, "highest_NQR_line_MHz": 3.25}, "Sc2": {"Vzz_1e21_V_per_m2": 2.07, "asymmetry": 0.28, "isotope": "45Sc", "quadrupole_coupling_size_MHz": 11.0, "highest_NQR_line_MHz": 2.35}, "F1": {"Vzz_1e21_V_per_m2": 2.56, "asymmetry": 0.38}, "F2": {"Vzz_1e21_V_per_m2": 2.97, "asymmetry": 0.58}, "F3": {"Vzz_1e21_V_per_m2": 2.84, "asymmetry": 0.87}, "F4": {"Vzz_1e21_V_per_m2": 2.35, "asymmetry": 0.68}, "F5": {"Vzz_1e21_V_per_m2": 4.86, "asymmetry": 0.14}, "F6": {"Vzz_1e21_V_per_m2": 4.29, "asymmetry": 0.68}, "F7": {"Vzz_1e21_V_per_m2": 5.44, "asymmetry": 0.31}, "F8": {"Vzz_1e21_V_per_m2": 6.41, "asymmetry": 0.42}}}, "structure": {"cell": {"a": 7.469, "c": 9.236}, "sites": [["Na", "3a", 0.0077, 0.1711, 0], ["Na", "3a", 0.1621, 0.499, 0.6997], ["Sc", "3a", 0.0339, 0.6934, 0.0247], ["Sc", "3a", 0.5002, 0.1514, 0.0307], ["F", "3a", 0.018, 0.241, 0.2468], ["F", "3a", 0.1451, 0.462, 0.4539], ["F", "3a", 0.1659, 0.5308, 0.9488], ["F", "3a", 0.1761, 0.0394, 0.4133], ["F", "3a", 0.3423, 0.2554, 0.1505], ["F", "3a", 0.3757, 0.3668, 0.5901], ["F", "3a", 0.498, 0.3708, 0.8939], ["F", "3a", 0.6017, 0.3947, 0.374]], "relaxed_in": "r²SCAN", "starting_structure": "a calculated one from the Materials Cloud three-dimensional crystals database, as copied in the data set Massive Atomic Diversity"}, "ground_state": {"method": "r²SCAN", "program": "dft", "energy_above_hull_meV_per_atom": 6, "magnetic_order": "none"}, "notes_on_the_results": {"notes": ["Where the asymmetry is near 1, Vzz's sign and axis say little.", "The remaining notes are on the crystal's structure and ground state.", "The crystal lies 6 meV per atom above another structure of this formula, in space group P3_1 too but with its atoms arranged differently."]}, "run_times": {"this_property": ["r²SCAN single point with electric field gradients (36 atoms, 100 k-points): 20 s on 16 vCPUs (AMD EPYC)."]}}